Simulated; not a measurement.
{"formula": "FeCo5", "space_group": "Cmmm", "property": "magnetocrystalline anisotropy and orbital moments", "method": {"name": "r²SCAN with spin–orbit coupling, in the projected form, by second variation, summed by tetrahedra", "program": "dft", "known_error": "On 20 ferromagnetic metals in our tests, given their measured structures and orders, it had the measured easy direction for 16 and the anisotropy constant within a factor of two for 10, but another order can reverse its sign. r²SCAN has no unique form for spins that can tilt. On 60 random magnets with small cells, in the DFT code but with smearing, older PAW data and coarser k-meshes, the spin–orbit part in its multicollinear form, which we trust less, differed from the projected form's by a median of 21%, and had the other sign for 6. In the projected form, second variation came within 10% of self-consistent runs for 56 of the 58 of those that had both."}, "notes": ["The anisotropy field is 2K/M, the magnetic hardness is √(K/μ₀M²), and the bound on the energy product is for a coercivity as large as that field.", "The anisotropy is for 0 K, and includes the dipolar energy. We haven't tested the orbital moments against measurements.", "An element's sites are numbered as they come in the structure.", "The remaining notes are on the crystal's structure and ground state.", "r²SCAN puts the magnetic metals Cr, Fe and Co too low in energy beside many of their compounds, so one that has been made can seem unstable, most of all where that element is among its competing phases.", "r²SCAN can give a metal moments that are too large, or that the real one lacks, and can choose the wrong order."], "values": {"anisotropy_constant_MJ_per_m3": 0.29, "anisotropy_energy_meV_per_magnetic_atom": 0.02, "easy_axis": "a", "hard_axis": "b", "direction_is_clear_of_the_k_point_error": true, "anisotropy_field_T": 0.34, "magnetic_hardness_parameter": 0.28, "bound_on_the_energy_product_kJ_per_m3": 479, "spin_magnetisation_T": 2.11, "orbital_moments_μB": {"spins along a": {"Fe": 0.06, "Co1": 0.086, "Co2": 0.078, "Co3": 0.074}, "spins along c": {"Fe": 0.058, "Co1": 0.084, "Co2": 0.075, "Co3": 0.076}}}, "structure": {"cell": {"a": 3.508, "b": 10.685, "c": 3.518}, "sites": [["Fe", "2a", 0, 0, 0], ["Co", "2c", 0.5, 0, 0.5], ["Co", "4i", 0, 0.3293, 0], ["Co", "4j", 0, 0.1695, 0.5]], "relaxed_in": "r²SCAN", "starting_structure": "a calculated one from the Alexandria database"}, "ground_state": {"method": "r²SCAN", "program": "dft", "energy_above_hull_meV_per_atom": 59, "magnetic_order": "ferromagnetic"}, "notes_on_the_results": {"notes": ["Spin–orbit coupling is added to the collinear state by second variation. In r²SCAN the spin moments within atomic spheres are Fe 2.97, Co1 1.96, Co2 1.93, Co3 1.91 μB. The magnetic atoms are taken to be those of Fe, Co1, Co2 and Co3.", "The easiest direction is a. Spins along c cost 0.0196 meV per magnetic atom more, and along b, the hardest, 0.0251. The barrier between the first two is K = 0.286 MJ/m³, to within about 0.047 from the k-points and how they are summed.", "In meV per magnetic atom, the energy along c less that along a is made of +0.0167 from spin–orbit coupling in second variation with smearing, +0.0030 from removing the smearing and −0.0001 from the dipolar fields between the atoms (without a sample's shape). Half the change in each element's spin–orbit energy is Fe +0.0051, Co +0.0112. That splits what two elements cause together equally between them, and would add up to the first part if second order were exact.", "Orbital moments are means over a site's atoms, projected on orthogonalised (Löwdin) atomic orbitals, in second variation, and positive where parallel to the atom's spin.", "The dipolar part is summed over the spin density of the run without spin–orbit coupling. It leaves out each atom's field on itself, taking an atom to be all the points that lie nearest to it.", "In its projected form, r²SCAN sees the spin density only along the direction that is being tested, so a tilt of the spins away from that direction has no exchange field.", "The finest k-mesh has 4,608 points. The directions' energies are summed on it by tetrahedra, which have no smearing but converge more slowly with the k-mesh. The density, the spin and orbital moments and the elements' shares have a Gaussian smearing of 0.1 eV. The PAW data and the cutoff, of 561 eV, are the defaults of the DFT code."]}, "run_times": {"this_property": ["r²SCAN single point (6 atoms, 576 k-points, spin-polarised): 24 s on 4 vCPUs (Intel Xeon).", "NumPy and SciPy, dipolar sum over the spin density: 3 s on 4 vCPUs (Intel Xeon).", "r²SCAN single point with force-theorem magnetic anisotropy, continued from the converged state (6 atoms, 576 k-points, 4,608-point k-mesh for the non-self-consistent bands, spin-polarised): 3.7 min on 4 vCPUs (Intel Xeon).", "Together these used 17 vCPU-minutes."]}}